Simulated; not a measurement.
{"material": "amorphous SiO₂/largely crystalline HfO₂ with an oxide layer of 75% W and 25% Mo", "family": "dipole layers between amorphous silica and largely crystalline hafnia", "design": {"dopant": "W", "codopant": "Mo", "share": 25}, "added_cations_1e14_per_cm2": {"Mo": 1.81, "W": 5.44}, "method": "Learned potentials made this structure. NEP89 quenched the two films, and PET-MAD relaxed them, and then, with every mass set to 25 u, melted the middle of the stack at 5000 K, held it at 3200 K for 4.5 ps, cooled it to 1400 K in 9 ps and then to 100 K, and relaxed it. r²SCAN at 500 eV (PAW, Γ point, dipole correction) then relaxed it for up to 12 steps, towards 0.12 eV/Å. Atoms tagged 0 stayed where the potentials put them, and those tagged 2 moved as one body. The undoped stacks' and crystalline oxides' values were calculated beforehand in the DFT code, with the same PAW files. A threshold shift is the vacuum step of a blank, which is the same stack with a layer of HfO₂, less this stack's.", "check_against_measurements": "This method missed its check: for six elements, differences between mean shifts were 0.32 V off, where 0.25 was allowed and predicting no change gives 0.44. That supports a large change's direction, and not its size. The other quantities are unchecked. No measured shift was compared for Mo. No measured shift was compared for W.", "limits": "There is no silicon channel, gate metal or fixed charge, and the layer was put at the interface by hand. The potentials have no explicit long-range electrostatics. PET-MAD's energies favour large dipoles more than r²SCAN's do, so it probably exaggerates differences between layers. The slab's free faces can set its gap. The melt's height is fixed by an assumed volume for each oxide, which the added thickness mostly repeats.", "note": "This is one small glass. Its step scatters from glass to glass by 0.6 to 1.2 V, depending on the layer, so only the mean of many is a prediction. A state's shares are as the DFT code divides it among the atoms, and another division would give other shares.", "zero_of_the_shifts": "The blank only adds HfO₂ to HfO₂, which should shift nothing, yet its vacuum step lies 0.26 ± 0.05 V from that of the stack with no layer, for an unknown cause. So the zero of these shifts is unsure by about that much, and those from the blank were mostly more negative than the measured ones. This layer's mean shift is negative from the blank and positive from the stack with no layer, so the calculation doesn't show which way it moves a threshold.", "threshold_shift_of_all_cells_V": {"mean": -0.197, "standard_error": 0.074, "cells": 125, "mean_from_the_stack_with_no_layer": 0.069}, "r2SCAN": {"vacuum_step_hafnia_less_silica_eV": -0.696, "slab_gap_eV": 2.244, "highest_filled_state_shares": {"Si": 0.0, "O": 0.96, "Hf": 0.04, "W": 0.0, "Mo": 0.0}, "lowest_empty_state_shares": {"Si": 0.01, "O": 0.38, "Hf": 0.02, "W": 0.27, "Mo": 0.31}, "threshold_shift_V": -0.998, "largest_force_left_eV_per_angstrom": 0.081, "dopants": {"Mo": {"effective_coordination_number": 3.81, "oxygen_bond_angstrom": 1.767, "share_of_its_oxygens_on_Si": 0.25, "share_of_its_oxygens_on_Hf": 0.25}, "W": {"effective_coordination_number": 4.62, "oxygen_bond_angstrom": 1.837, "share_of_its_oxygens_on_Si": 0.29, "share_of_its_oxygens_on_Hf": 0.54}}, "Si_O_Si_bridges": 43, "oxygens_on_one_Si": 10, "O_O_bonds": 0}, "structure_from_the_learned_potentials": {"cell_angstrom": [10.5, 10.5, 31.0], "elements": "Si O O O O O Si O O O O O Si Si O Si O O O Si O O O Si O Si Si Si O O Si Si O Si Si Si O O O Si Si O Si O O Si O O O O O Si O Si O O O O Si O Si O Si O O O O O O O O O O O O O O O Hf Hf O O O O O Hf Hf Hf Hf O O O O O O O Hf O Hf Hf O Hf O Hf Hf O O O O O Hf O O O O O O Hf O O O Hf O O Hf Hf O Hf O O Hf O Hf Hf O Hf O O O O O O Hf Hf O W O O Mo O O O O O O W W O W O O O O O O O O W O O O O O W O Mo", "tags": "11011111001111111000010010000111011000100000100000101010101000101110011111122212122121211121221121222221222111211212211212111112221221221112221111111111111111111111111111111111", "positions_angstrom": [[0.96, 0.916, 11.369], [1.012, 5.102, 16.038], [5.498, 1.942, 7.922], [5.209, 6.588, 11.796], [10.344, 0.516, 12.5], [4.325, 5.219, 9.955], [3.01, 6.146, 9.763], [3.972, 8.094, 15.931], [8.62, 5.064, 6.822], [3.021, 6.167, 8.128], [0.994, 7.786, 11.863], [9.508, 5.319, 11.537], [6.12, 7.826, 11.161], [9.06, 0.134, 13.433], [4.416, 3.654, 11.928], [5.996, 0.023, 12.862], [6.807, 4.689, 11.179], [2.45, 4.68, 5.919], [6.457, 4.384, 8.151], [3.416, 8.642, 6.383], [3.221, 0.674, 7.562], [8.342, 5.803, 9.314], [1.993, 8.897, 7.179], [6.089, 3.212, 7.099], [3.688, 6.49, 19.544], [8.752, 9.887, 7.444], [2.376, 6.126, 6.613], [6.188, 8.374, 7.934], [5.011, 3.895, 6.096], [3.928, 1.707, 10.039], [1.477, 4.168, 14.827], [1.706, 8.449, 10.538], [9.232, 0.253, 6.144], [8.039, 5.735, 10.887], [10.078, 2.009, 15.653], [0.744, 7.982, 7.705], [3.233, 3.182, 7.914], [9.786, 8.64, 7.616], [0.839, 7.849, 9.31], [7.53, 5.58, 7.938], [8.826, 3.444, 6.723], [0.48, 1.343, 7.762], [0.002, 1.269, 6.202], [3.533, 9.895, 5.352], [3.022, 9.088, 13.486], [3.462, 3.5, 6.315], [7.404, 2.807, 6.252], [4.726, 8.61, 7.316], [8.807, 0.345, 8.763], [3.287, 2.171, 5.408], [4.332, 4.872, 17.311], [3.953, 1.818, 8.463], [1.571, 4.855, 13.324], [2.821, 0.724, 5.955], [1.604, 10.052, 10.707], [9.991, 2.781, 5.795], [5.863, 9.168, 11.998], [9.069, 2.975, 8.265], [5.189, 4.994, 11.304], [6.768, 6.92, 7.516], [9.789, 1.638, 8.822], [0.836, 6.633, 6.775], [3.86, 2.121, 11.607], [7.237, 9.408, 7.27], [3.15, 7.733, 10.28], [0.068, 1.741, 10.259], [9.209, 0.974, 14.812], [3.229, 7.18, 5.702], [1.272, 0.677, 5.441], [7.638, 7.224, 11.393], [7.573, 0.478, 12.833], [6.04, 8.276, 9.577], [0.47, 2.914, 14.663], [8.466, 5.428, 22.026], [5.494, 2.338, 16.339], [10.062, 5.418, 25.598], [2.005, 5.423, 25.638], [7.573, 3.675, 23.83], [5.523, 1.092, 18.086], [0.856, 0.168, 25.218], [9.227, 9.335, 18.394], [10.099, 3.667, 23.641], [2.006, 8.917, 25.638], [5.846, 7.161, 18.204], [4.806, 5.429, 25.579], [5.421, 5.212, 19.151], [3.437, 8.922, 24.103], [4.29, 7.369, 21.355], [9.834, 4.019, 21.532], [3.455, 9.064, 22.082], [4.808, 1.929, 25.581], [6.884, 4.604, 17.741], [10.098, 7.169, 23.642], [4.847, 7.174, 23.621], [3.678, 1.712, 22.032], [9.138, 2.033, 21.96], [8.69, 5.425, 24.126], [0.828, 9.401, 20.791], [8.689, 1.925, 24.125], [0.857, 7.17, 25.22], [7.575, 7.177, 23.83], [6.098, 0.177, 25.213], [4.806, 8.927, 25.577], [4.937, 10.387, 21.394], [0.858, 3.669, 25.22], [2.318, 0.169, 23.82], [4.846, 3.672, 23.625], [5.378, 9.725, 17.468], [8.081, 7.566, 19.692], [9.165, 3.229, 19.642], [6.099, 3.676, 25.213], [5.905, 6.109, 20.913], [6.072, 8.625, 21.77], [7.246, 5.427, 25.642], [6.431, 1.424, 21.815], [2.321, 3.672, 23.823], [10.062, 8.926, 25.597], [7.149, 8.758, 18.249], [3.376, 5.532, 21.987], [2.008, 1.919, 25.637], [8.971, 8.61, 21.748], [6.099, 7.177, 25.21], [4.395, 8.954, 19.869], [9.382, 0.28, 20.337], [2.226, 4.547, 20.626], [3.993, 8.062, 18.132], [7.418, 1.977, 18.246], [3.438, 1.922, 24.106], [7.249, 1.928, 25.648], [7.571, 0.179, 23.831], [7.761, 1.582, 20.316], [7.246, 8.928, 25.643], [3.437, 5.424, 24.105], [0.416, 0.877, 21.414], [2.318, 7.172, 23.818], [8.689, 8.928, 24.124], [2.386, 9.539, 18.052], [7.899, 6.452, 14.757], [6.63, 3.582, 20.227], [4.846, 0.175, 23.624], [10.066, 1.919, 25.594], [10.097, 0.166, 23.638], [7.481, 7.192, 21.571], [5.127, 2.99, 21.475], [0.496, 1.285, 16.776], [1.968, 0.73, 17.81], [1.77, 5.593, 10.711], [7.76, 8.664, 16.28], [3.819, 9.525, 14.916], [1.441, 4.86, 18.726], [10.271, 6.646, 13.702], [3.425, 1.723, 17.754], [1.107, 2.869, 21.253], [0.192, 7.303, 19.143], [9.112, 9.058, 13.841], [0.556, 6.026, 12.276], [9.808, 8.745, 20.003], [9.456, 5.152, 17.904], [0.76, 6.16, 17.678], [5.55, 4.69, 14.752], [0.598, 5.445, 21.222], [1.325, 1.091, 19.417], [5.514, 10.194, 14.388], [2.778, 0.194, 15.73], [2.963, 3.546, 15.092], [4.078, 3.893, 19.966], [4.842, 1.352, 19.892], [8.39, 3.713, 17.999], [4.936, 1.152, 12.35], [2.231, 7.067, 17.441], [2.257, 1.796, 11.946], [9.045, 3.001, 16.433], [6.865, 10.362, 19.497], [4.616, 3.841, 15.892], [10.116, 7.297, 16.414], [8.857, 7.754, 15.2]]}, "structure_after_r2SCAN": {"cell_angstrom": [10.5, 10.5, 31.0], "elements": "Si O O O O O Si O O O O O Si Si O Si O O O Si O O O Si O Si Si Si O O Si Si O Si Si Si O O O Si Si O Si O O Si O O O O O Si O Si O O O O Si O Si O Si O O O O O O O O O O O O O O O Hf Hf O O O O O Hf Hf Hf Hf O O O O O O O Hf O Hf Hf O Hf O Hf Hf O O O O O Hf O O O O O O Hf O O O Hf O O Hf Hf O Hf O O Hf O Hf Hf O Hf O O O O O O Hf Hf O W O O Mo O O O O O O W W O W O O O O O O O O W O O O O O W O Mo", "tags": "11011111001111111000010010000111011000100000100000101010101000101110011111122212122121211121221121222221222111211212211212111112221221221112221111111111111111111111111111111111", "positions_angstrom": [[1.027, 0.953, 11.325], [1.08, 5.164, 15.916], [5.498, 1.942, 7.922], [5.267, 6.636, 11.814], [10.441, 0.523, 12.456], [4.42, 5.3, 9.94], [3.088, 6.197, 9.747], [4.09, 8.142, 15.779], [8.62, 5.064, 6.822], [3.021, 6.167, 8.128], [1.103, 7.846, 11.842], [9.576, 5.369, 11.494], [6.176, 7.864, 11.155], [9.127, 0.165, 13.344], [4.448, 3.704, 11.884], [6.106, 0.102, 12.789], [6.865, 4.728, 11.192], [2.45, 4.68, 5.919], [6.457, 4.384, 8.151], [3.416, 8.642, 6.383], [3.221, 0.674, 7.562], [8.357, 5.814, 9.298], [1.993, 8.897, 7.179], [6.089, 3.212, 7.099], [3.78, 6.623, 19.359], [8.752, 9.887, 7.444], [2.376, 6.126, 6.613], [6.188, 8.374, 7.934], [5.011, 3.895, 6.096], [3.959, 1.716, 10.031], [1.53, 4.214, 14.719], [1.773, 8.499, 10.497], [9.232, 0.253, 6.144], [8.095, 5.77, 10.878], [10.135, 2.09, 15.501], [0.744, 7.982, 7.705], [3.233, 3.182, 7.914], [9.786, 8.64, 7.616], [0.864, 7.874, 9.308], [7.53, 5.58, 7.938], [8.826, 3.444, 6.723], [0.48, 1.343, 7.762], [0.002, 1.269, 6.202], [3.533, 9.895, 5.352], [3.253, 9.2, 13.336], [3.462, 3.5, 6.315], [7.404, 2.807, 6.252], [4.726, 8.61, 7.316], [8.807, 0.345, 8.763], [3.287, 2.171, 5.408], [4.426, 4.94, 17.155], [3.953, 1.818, 8.463], [1.67, 4.941, 13.241], [2.821, 0.724, 5.955], [1.67, 10.104, 10.633], [9.991, 2.781, 5.795], [5.959, 9.229, 11.958], [9.069, 2.975, 8.265], [5.252, 5.045, 11.31], [6.768, 6.92, 7.516], [9.789, 1.638, 8.822], [0.836, 6.633, 6.775], [3.913, 2.163, 11.588], [7.237, 9.408, 7.27], [3.216, 7.794, 10.216], [0.094, 1.769, 10.24], [9.266, 1.0, 14.726], [3.229, 7.18, 5.702], [1.272, 0.677, 5.441], [7.696, 7.264, 11.365], [7.674, 0.563, 12.695], [6.058, 8.288, 9.569], [0.496, 2.992, 14.477], [8.54, 5.578, 21.836], [5.599, 2.434, 16.143], [10.129, 5.57, 25.414], [2.072, 5.576, 25.453], [7.64, 3.828, 23.645], [5.61, 1.197, 17.895], [0.924, 0.32, 25.034], [9.316, 9.445, 18.191], [10.166, 3.819, 23.456], [2.073, 9.069, 25.453], [5.93, 7.271, 18.041], [4.874, 5.582, 25.395], [5.519, 5.335, 18.983], [3.504, 9.074, 23.918], [4.354, 7.509, 21.171], [9.886, 4.151, 21.356], [3.523, 9.213, 21.891], [4.875, 2.081, 25.396], [6.98, 4.751, 17.558], [10.166, 7.322, 23.457], [4.915, 7.326, 23.436], [3.77, 1.873, 21.838], [9.202, 2.157, 21.773], [8.757, 5.577, 23.941], [0.889, 9.523, 20.619], [8.756, 2.077, 23.94], [0.924, 7.322, 25.035], [7.642, 7.329, 23.645], [6.165, 0.33, 25.028], [4.874, 9.079, 25.392], [5.003, 10.526, 21.223], [0.926, 3.821, 25.035], [2.386, 0.322, 23.635], [4.914, 3.825, 23.44], [5.454, 9.832, 17.257], [8.162, 7.711, 19.519], [9.252, 3.34, 19.46], [6.166, 3.828, 25.028], [5.981, 6.258, 20.74], [6.144, 8.782, 21.602], [7.314, 5.579, 25.458], [6.522, 1.554, 21.637], [2.388, 3.825, 23.638], [10.129, 9.078, 25.412], [7.219, 8.857, 18.045], [3.432, 5.687, 21.809], [2.076, 2.071, 25.453], [9.035, 8.769, 21.564], [6.166, 7.329, 25.025], [4.491, 9.096, 19.685], [9.454, 0.402, 20.136], [2.297, 4.626, 20.492], [4.063, 8.166, 17.971], [7.485, 2.128, 18.064], [3.506, 2.074, 23.921], [7.317, 2.081, 25.463], [7.638, 0.331, 23.646], [7.829, 1.696, 20.119], [7.314, 9.08, 25.459], [3.504, 5.576, 23.92], [0.469, 0.998, 21.254], [2.386, 7.324, 23.633], [8.756, 9.08, 23.939], [2.473, 9.652, 17.899], [8.025, 6.406, 14.681], [6.737, 3.733, 20.052], [4.913, 0.327, 23.439], [10.134, 2.071, 25.409], [10.164, 0.318, 23.454], [7.544, 7.341, 21.405], [5.243, 3.133, 21.318], [0.608, 1.398, 16.593], [2.065, 0.842, 17.644], [1.846, 5.644, 10.676], [7.813, 8.692, 16.094], [3.976, 9.608, 14.813], [1.556, 4.964, 18.584], [10.35, 6.716, 13.64], [3.526, 1.835, 17.592], [1.166, 2.964, 21.096], [0.272, 7.411, 18.965], [9.127, 9.081, 13.693], [0.63, 6.088, 12.216], [9.869, 8.89, 19.817], [9.544, 5.271, 17.748], [0.852, 6.259, 17.549], [5.541, 4.772, 14.542], [0.676, 5.55, 21.049], [1.402, 1.212, 19.238], [5.682, 10.292, 14.331], [2.906, 0.276, 15.591], [2.996, 3.556, 14.998], [4.178, 4.044, 19.835], [4.992, 1.508, 19.705], [8.469, 3.833, 17.828], [5.024, 1.218, 12.303], [2.303, 7.179, 17.264], [2.311, 1.835, 11.917], [9.117, 3.106, 16.265], [6.968, 10.486, 19.255], [4.672, 3.913, 15.729], [10.218, 7.408, 16.262], [8.936, 7.764, 15.058]]}, "run_times": ["melt and quench of 2 cells with the learned potential PET-MAD, 64 runs (176 atoms): 2,081 to 5,469 s each on 4 vCPUs (AMD EPYC, Intel Xeon).", "r²SCAN relaxation, 127 runs (176 atoms): 154 to 815 s each on 16 vCPUs (AMD EPYC, Intel Xeon).", "HSE06 single point, 4 runs (176 atoms): 682 to 804 s each on 16 vCPUs (AMD EPYC, Intel Xeon)."]}